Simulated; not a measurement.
{"material": "amorphous Al₂O₃", "defect": "N in place of O", "method": "These results are calculated by density functional theory, in the hybrid HSE06 unless a key names another functional. The film is modelled by 6 periodic cells, with no surface, which were chosen from 8 for a low energy and a wide gap. First the learned potential PET-MAD-S 1.6 quenched them from the melt at about 60 K/ps, with springs to keep hot anions from pairing. r²SCAN then aged each by keeping whichever of over 100 local disturbances lowered it, and r²SCAN+rVV10 relaxed it to zero stress. Plain r²SCAN then relaxed its atoms once more. Each site is a random O atom of a cell. The film only relaxes about the defect, and isn't melted or annealed with it, so an impurity that was there during growth may be bonded otherwise. Our plane-wave PAW DFT code relaxed each charge at fixed volume and spin, first in r²SCAN (500 eV) from distorted starts and from the neighbouring charges' structures, and then in HSE06 (450 eV) from the best of those, at the k-point (¼, ¼, ¼), with Γ too for the band edges. Spin–orbit coupling and zero-point motion are left out. Charged cells have Kumagai and Oba's correction, and vertical levels that of Gake et al., both in our own code, with the film's dielectric constants from perturbation theory in r²SCAN, at Γ in one to three of its cells.", "known_error": "In our tests, mostly on vacancies, H and main-group guests in oxides and nitrides, a site's thermodynamic level in HSE06 moved by 0.05 eV in VASP at the same structures (root mean square), by 0.2 in a cell four times as large, and by 0.2 with 60% more starts, which moved a mean of six sites by 0.1. Most hardly moved, and a few by 1 eV or more. Those starts moved HSE06's vertical levels by 0.4 eV, and formation energies in both HSE06 and r²SCAN by 0.2, apart from two sites in Si₃N₄. Where we compared them, HSE06's gaps of such cells lay from about 1.5 eV under measured ones (SiO₂ and AlN) to about 1 over (Nb₂O₅), so whether a level near an edge is in a real film's gap isn't settled.", "check_against_measurements": "In HSE06, eleven vertical levels in amorphous oxides were 0.9 eV from measured absorption, photoemission and detrapping energies (root mean square), which misses our bar of 0.6, though an absorption also has the attraction that these leave out. The error in a change was 1.2 eV, against 2.1 for predicting none. HSE06's thermodynamic levels in two silicate glasses failed against redox potentials in melts: under 80% of pairs were in order, and changes were worse than predicting none. A melt compensates each charge and these cells don't, and the errors follow the defect's charge, by about 1 eV for each unit.", "definitions": "A level is the Fermi level at which two relaxed charges are equal in energy, whatever barrier lies between them. A vertical level keeps the atoms of its first charge, and has no attraction between electron and hole. Each method's edges are its own highest filled and lowest empty levels of the same cell with nothing added. They can be tail states, and they and the film's own traps can lie on the miscoordinated atoms that a fast quench leaves. U is the level at which a charge gains an electron less that at which it loses one. It is given only at sites where every carrier is on or beside the defect, so its mean needn't be the difference of the mean levels. A carrier counts as spread if under about half of it lies in a sphere of 15 atoms' volume. So small a cell can't hold a shallow, hydrogen-like state. A state with no unpaired electron is spin-restricted. Each method has its own state of each charge, which is the lowest that it found, except that one with a spread carrier has to be 0.7 eV lower to count, and one with a carrier trapped elsewhere 0.5 eV. Charges that weren't tried can be lower, as the film itself can trap further carriers. A bond is any contact within 0.45 Å of the covalent radii's sum that no third atom bridges at over 80°. Formation energies have the Fermi level at the method's own valence edge, and exchange atoms with N₂ molecules and O₂ molecules. They leave out what the glass itself gained, where undoing the defect shows a gain. An atom's spin or share is that in its Voronoi cell.", "charges_tried": ["+1", "0", "−1"], "site": "4 of 6", "place_angstrom": [0.81, 8.07, 2.81], "bonds_of_the_O_that_was_there_in_r2scan": "Al at 1.78, Al at 1.87, Al at 1.91 Å", "the_host_cells_atoms_by_number_of_bonds_in_r2scan": {"Al": {"4": 21, "5": 19, "6": 4}, "O": {"2": 3, "3": 55, "4": 8}}, "structure_before_relaxing_made_from_the_r2scan_host": {"lattice_angstrom": [[10.424, -0.027, -0.093], [-0.027, 10.313, 0.183], [-0.093, 0.183, 10.787]], "positions_angstrom": {"Al1": [9.85, 7.89, 7.23], "Al2": [8.38, 10.27, 3.46], "Al3": [8.18, 6.14, 5.24], "Al4": [0.93, 5.05, 7.98], "Al5": [5.69, 5.9, 3.45], "Al6": [1.79, 2.8, 6.66], "Al7": [2.08, 7.62, 9.2], "Al8": [0.08, 8.21, 1.06], "Al9": [9.79, 3.28, 1.02], "Al10": [8.71, 2.98, 4.95], "Al11": [10.12, 2.55, 9.22], "Al12": [8.47, 6.77, 2.45], "Al13": [10.08, 0.54, 0.66], "Al14": [3.24, 4.98, 10.33], "Al15": [7.33, 9.26, 1.21], "Al16": [2.07, 2.69, 1.3], "Al17": [3.7, 8.1, 3.71], "Al18": [0.57, 10.31, 8.27], "Al19": [4.55, 8.71, 7.82], "Al20": [1.11, 3.77, 4.0], "Al21": [7.0, 4.53, 1.14], "Al22": [7.27, 2.22, 7.83], "Al23": [0.56, 6.94, 4.16], "Al24": [3.09, 0.66, 7.78], "Al25": [1.94, 8.87, 6.0], "Al26": [5.42, 0.74, 9.89], "Al27": [2.8, 9.81, 0.2], "Al28": [8.32, 0.25, 6.35], "Al29": [4.83, 7.76, 10.85], "Al30": [5.78, 5.76, 9.36], "Al31": [1.36, 9.85, 2.83], "Al32": [8.49, 5.01, 8.98], "Al33": [4.83, 2.98, 2.82], "Al34": [5.96, 4.3, 5.68], "Al35": [7.58, 2.14, 2.01], "Al36": [8.29, 9.9, 9.42], "Al37": [4.92, 10.07, 2.38], "Al38": [0.58, 5.84, 0.12], "Al39": [6.44, 8.54, 5.09], "Al40": [7.16, 7.53, 7.83], "Al41": [3.32, 6.19, 6.44], "Al42": [2.79, 5.4, 2.52], "Al43": [4.75, 3.17, 8.2], "Al44": [2.83, 1.24, 3.98], "O45": [5.56, 4.17, 3.92], "O46": [1.97, 10.01, 4.57], "O47": [4.52, 1.31, 3.33], "O48": [7.72, 4.46, 5.35], "O49": [6.88, 5.97, 2.14], "O50": [10.33, 3.52, 5.09], "O51": [4.58, 10.24, 8.76], "O52": [5.96, 8.41, 6.79], "O53": [3.22, 9.2, 2.4], "O54": [8.24, 1.85, 3.64], "O55": [3.39, 2.39, 7.51], "O56": [9.81, 0.73, 9.14], "O57": [4.82, 5.53, 5.99], "O58": [9.09, 9.28, 0.43], "O59": [5.7, 8.5, 1.32], "O60": [8.51, 8.28, 8.72], "O61": [3.24, 8.37, 10.4], "O62": [0.69, 3.5, 2.28], "O63": [7.19, 5.14, 10.3], "O64": [3.4, 7.29, 7.88], "O65": [0.7, 7.7, 10.39], "O66": [2.95, 3.34, 10.73], "O67": [8.33, 1.98, 6.3], "O68": [3.35, 9.64, 6.79], "O69": [8.52, 3.22, 8.68], "O70": [9.85, 5.92, 7.98], "O71": [3.28, 3.71, 2.51], "O72": [7.43, 0.41, 7.87], "O73": [9.67, 6.57, 1.18], "O74": [8.33, 7.39, 6.39], "O75": [7.07, 5.76, 8.03], "O76": [0.75, 3.31, 8.11], "O77": [4.43, 4.73, 8.86], "O78": [4.77, 5.8, 0.14], "O79": [2.07, 4.93, 6.65], "O80": [6.86, 10.19, 10.44], "O81": [9.73, 9.74, 6.96], "O82": [2.08, 0.24, 9.22], "O83": [9.32, 6.28, 3.92], "O84": [8.41, 3.87, 1.92], "O85": [2.13, 5.55, 0.95], "O86": [8.74, 1.76, 0.73], "O87": [8.11, 8.49, 2.66], "O88": [1.13, 9.77, 0.95], "O89": [5.97, 3.09, 6.9], "O90": [7.7, 9.79, 5.05], "O91": [1.84, 5.76, 9.33], "O92": [1.09, 8.53, 7.98], "O93": [2.3, 2.68, 4.87], "O94": [6.9, 0.36, 2.12], "O95": [0.58, 2.12, 0.19], "O96": [2.08, 1.26, 2.37], "O97": [9.89, 4.59, 10.34], "O98": [0.5, 7.74, 5.73], "O99": [5.18, 9.02, 3.98], "O100": [2.96, 7.53, 5.2], "O101": [1.43, 1.04, 6.93], "O102": [5.89, 2.27, 9.2], "O103": [5.72, 7.63, 9.23], "O104": [1.58, 5.5, 3.81], "O105": [10.02, 0.15, 2.51], "O106": [4.37, 0.39, 0.47], "O107": [6.69, 6.85, 4.54], "O108": [6.06, 3.04, 1.57], "O109": [4.11, 6.49, 2.99], "N110": [0.81, 8.07, 2.81]}}, "gap_in_hse06_ev": 5.44, "gap_in_r2scan_ev": 4.34, "levels": [{"charges": "+1/0", "above_valence_edge_in_hse06_ev": 1.6, "below_conduction_edge_in_hse06_ev": 3.84, "above_valence_edge_in_r2scan_ev": 0.55}, {"charges": "0/−1", "above_valence_edge_in_hse06_ev": 2.14, "below_conduction_edge_in_hse06_ev": 3.29, "above_valence_edge_in_r2scan_ev": 1.35}], "vertical_levels": [{"from_charge": "0", "to_charge": "−1", "above_valence_edge_in_hse06_ev": 3.81, "below_conduction_edge_in_hse06_ev": 1.63}, {"from_charge": "−1", "to_charge": "0", "above_valence_edge_in_hse06_ev": 0.25, "below_conduction_edge_in_hse06_ev": 5.18}], "u_by_charge_in_hse06_ev": {"0": 0.54}, "states_in_hse06": [{"charge": "+1", "unpaired_electrons": 0, "carriers": "on or beside the defect", "lowest_of_the_charges_tried_at_fermi_levels": "below 1.60 eV", "formation_energy_in_hse06_ev": 3.71, "formation_energy_in_r2scan_ev": 4.71, "correction_included_in_hse06_ev": 0.22, "bonds_of_the_added_N": "O at 1.54, Al at 1.91, Al at 1.91, Al at 1.94 Å", "new_bonds_between_anions": ["O105–N110 at 1.54 Å"], "other_minima": [{"uncorrected_energy_over_this_in_hse06_ev": 0.94, "unpaired_electrons": 2}], "unpaired_electrons_tried_in_either_method": [0, 2], "starts": {"HSE06": 2, "r²SCAN": 14}, "largest_force_ev_per_angstrom": 0.01, "relaxed_positions_of_atoms_that_moved_over_0.15_angstrom": {"Al2": [8.38, 10.06, 3.52], "Al11": [10.14, 2.72, 9.19], "Al13": [10.21, 0.53, 0.19], "Al31": [1.58, 9.85, 2.8], "Al35": [7.7, 2.02, 2.07], "O46": [2.15, 10.02, 4.56], "O54": [8.47, 1.67, 3.65], "O86": [8.99, 1.57, 0.93], "O105": [10.21, -0.59, 3.04], "O108": [6.17, 2.95, 1.59], "N110": [0.36, 8.38, 2.94]}}, {"charge": "0", "unpaired_electrons": 1, "carriers": "on or beside the defect", "lowest_of_the_charges_tried_at_fermi_levels": "above 1.60 eV and below 2.14 eV", "formation_energy_in_hse06_ev": 5.31, "formation_energy_in_r2scan_ev": 5.26, "bonds_of_the_added_N": "Al at 1.86, Al at 1.90, Al at 1.96 Å", "atoms_with_most_spin": [{"atom": "N110", "spin": 0.86}], "unpaired_electrons_tried_in_either_method": [1], "starts": {"HSE06": 1, "r²SCAN": 13}, "largest_force_ev_per_angstrom": 0.029}, {"charge": "−1", "unpaired_electrons": 0, "lowest_of_the_charges_tried_at_fermi_levels": "above 2.14 eV", "formation_energy_in_hse06_ev": 7.45, "formation_energy_in_r2scan_ev": 6.61, "correction_included_in_hse06_ev": 0.22, "bonds_of_the_added_N": "Al at 1.81, Al at 1.90, Al at 1.97, Al at 2.19 Å", "unpaired_electrons_tried_in_either_method": [0], "starts": {"HSE06": 1, "r²SCAN": 7}, "largest_force_ev_per_angstrom": 0.042, "relaxed_positions_of_atoms_that_moved_over_0.15_angstrom": {"Al5": [5.62, 6.04, 3.38], "Al8": [0.23, 8.2, 1.16], "Al17": [3.29, 8.17, 3.51], "Al39": [6.25, 8.59, 5.04], "O46": [2.13, 9.98, 4.53], "O53": [3.29, 9.36, 2.16], "O99": [4.98, 9.01, 3.9], "N110": [1.21, 8.0, 2.86]}}]}